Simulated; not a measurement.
{"film": "NbSi2", "face": "NbSi₂(10-12)", "precursor": "Nb(CH3)3Cl2", "co_reactants": ["SiCl4", "H2"], "about": "A calculated cycle of thermal atomic layer deposition (ALD), in growth on one face of the film itself, so it says nothing of nucleation on another material. Its values are calculated, and use a measurement only where they say so. The precursor and the process may never have been tried, and volatility wasn't calculated. * marks an adsorbed species, (g) a gas and (s) a solid. Formulas show which atoms are joined, and no multiple bonds.", "caveat": "In rev-vdW-DF2's tests of this slab with Cl, CO and an adatom, a finer k-mesh than the energies' moved an energy of adsorption by up to 0.006 eV (0.5%), a wider cell (where the site was the same) by 0.01 eV (1.0%), and more held layers by 0.03 eV (2.5%), where the percentages are of those energies' mean size.", "series": ["Thermal ALD on NbSi₂(10-12) with SiCl4 and then H2, in which the metal's precursor changes", "Thermal ALD on NbSi₂(10-12) from Nb(CH3)3Cl2, in which the co-reactant changes", "Thermal ALD from Nb(CH3)3Cl2 and SiCl4 and then H2, in which the film or its face changes"], "method": {"slab": "The slab was cut from the crystal at rev-vdW-DF2's lattice (a = 4.810, c = 6.607 Å), and is 7.6 Å thick, with its lowest 52% of atoms held and Si outermost. In rev-vdW-DF2 it had the lowest surface energy, by only 1 to 3%, of 24 endings of 6 low-index faces that aren't polar, each in its smallest cell, at chemical potentials midway between those of the film's equilibria with its two neighbouring solids.", "dft": "Plane-wave PAW DFT in our DFT code. Each adsorbed fragment and each step was calculated alone on a slab about 11 to 14 Å wide. Learned potentials proposed poses and paths, and rev-vdW-DF2 gave the structures and the adsorbates' harmonic vibrations. r²SCAN+rVV10, optB88-vdW and RPBE are single points on those. optB88-vdW is close kin to rev-vdW-DF2, so their agreement shows little. RPBE has no dispersion, and can leave a molecule unbound on those structures, which acts as a false barrier to its landing, so its kinetics means little for bulky precursors.", "network": "The steps were listed by rule: the loss of each ligand, the scissions of small fragments, chosen transfers of H and of ligands, and the ways to volatile products. A step outside that list may be faster. A metal complex or silane that any of our cycles doses is taken only in the pose in which it lands, even where a step makes it on the face. Some have a form that is lower by 0.2 to about 2 eV, so such a step can be far too slow. No step here joins C* to C2*, which can matter. ", "rates": "Harmonic transition-state theory, on the adsorbates' own modes less a saddle's lowest, with those under 50 cm⁻¹ raised to that, and ideal gases with their full entropy. There's no tunnelling, and equivalent paths count once. Diffusion and a molecule's landing in its adsorbed state are assumed to have no barrier. An atom joins or leaves a solid, with no barrier, as a bare adatom. On a flat face a lone one usually lies well above the solid, so the last ligand may leave more easily at a real step or island. A metal atom can also do so with one of the face's O, as at a kink, and in a further run with one halogen. Either can give etching, which may or may not be real. Where DFT's layers of a compound film's own elements, or of Al or Zn, gather into islands, atoms also pass straight between those and the solids, which can speed etching as well as growth, though a step's values are a lone adatom's. Other atoms first have to leave theirs.", "simulation": "Our own mean-field rate equations, with 15 sites a nm² and nothing fitted to measurements, ran from the clean face for up to 100 cycles. Residues can go on building up for thousands, so even a growth that isn't marked as still changing may later fall, or stop. By-products never return, one with a metal, Si or B but no C or H leaves no faster than its vapour pressure in that functional allows (where it isn't also a reactant, and the calculated solids and 100 Pa of O2 can make it up; RPBE's is often many powers of ten above the others', and can give false etching), and the face keeps its structure. In a cycle, residues stay on top and block the face, and a solid that their chemical potentials favour is only noted. The precursor was also run by itself, on the steps that all its cycles on this face share, and once more with its metal's carbides, nitrides, oxides and phosphides free to grow and one atomic layer of the film within reach. Any carbon of its own can also become graphite, with no barrier, in a third such run, and in no other. In those three its own O, and its N except on a nitride, are crowded as its other fragments are. No other solid has a surface of its own, so the model can miss the growth of an oxide that ends a real window. The cycles ended sooner only where they repeated exactly, or were very slow to integrate. Any others are marked as still changing if their deposit varied by over 5% plus 0.005 atoms a nm² in the last 30, unless they swing. A swing's mean can depend on the time steps. The metal and each calculated compound of the film's two elements can grow, with no barrier to nucleation or to mixing, though a bare metal atom reaches a compound only through its pure solid, and one atomic layer of the earlier film can react in each cycle, or in the whole of a reactant's run by itself. Many windows rest on that depth. Si or B that nothing takes up stays adsorbed, so its dose limits itself by assumption. Bare foreign adatoms that are under 1e-20 a site name no solid, unless the face also holds islands of them, or bare carbon chains.", "crowding": "A fragment's binding weakens as in DFT's layers of it, or of one with the same two or more atoms other than H, and steeply beyond the densest, which a small cell can make too sharp for a large ligand. Any other, and NH3, is raised by the layer's spreading pressure times its van der Waals footprint, and if it's volatile by at most its binding. Any attraction in DFT's layers is left out, unless single atoms gather into islands. A gas with a calculated vapour pressure counts as volatile above 1e-4 Pa, a sharp switch that can itself start or stop the growth. Only this cycle's own layers lend their curves, so another cycle on this face may crowd the same fragment differently. A molecule that may lie on top of the layer takes almost no room, so one that evaporates slowly can pile up past a layer. A metal complex's saddle is raised as its reactants are, and any other by the mean of its two sides. There are no hydrogen bonds between unlike species, so NH3 and H2O are hindered too much. In 5678 of our rev-vdW-DF2 calculations of a fragment or a saddle in a layer of another, made after this rule was chosen, the mean rise was 0.52 eV, and 0.80 eV by this rule, whose mean error was 0.50 eV (77% of the rises' mean size). 40% of those layers were of O, CO, Cl or F, and 75% on pure metals. A full layer can jam, since a step's products need their whole size in it, which can give a false lack of growth. Growth can be very sensitive to those sizes: making one residue 7% smaller cut one cycle's a hundredfold, and giving fragments that differ only in H their own sizes, in place of one, moved some onsets by over 200 K, in several functionals alike. The model also assumes that H crowds only H, that bare metal atoms crowd only each other, that a co-reactant's own O, N, halogen, Si, B, Al or Zn species crowd only each other (but for O beside a halide or oxide precursor), and that all the rest crowd each other. In DFT's layers those groups do crowd each other. The assumption stands in for a real layer's defects and for reactions on top of it, so the groups' amounts can add up to more than a real face holds. One further run has a single group."}, "checks_against_measurements": ["This model missed our pass mark against published processes (70% of each outcome right, and temperatures within 50 K, better than guessing their median and 75% in order). So did an earlier version, whose cases guided its changes. It ran at its own doses, on flat faces, and is fitted to no case, but wasn't built blind to any. Growth counted, self-limited or not, at any temperature that the paper tried, unless one foreign solid stayed favoured. The figures are rev-vdW-DF2's. Its new cases are too few for a pass. Of 6 processes that grew the metal, it grew it in 3, but all of those are just old cases with one more dose. In 6 that grew an oxide or a nitride, it grew no metal, but nothing else either. For 7 precursors, its temperatures of decomposition were a mean 219 K from the published ones (42% of the absolute temperature; +162 K with its sign), or 120 K (23%; +40 K) if their carbon can become graphite, against 85 K for guessing their median. Many of the published ones are only upper bounds, and one is disputed. On the old cases, which are no test of the changes, it grew the metal in 19 of the 24 that did (RPBE in 4, and rev-vdW-DF2 in 2 if every adsorbate crowds every other), and wrongly in 3 of the 11 that didn't. It was off by 78 K (16%; +58 K) in 18 lowest reported temperatures of growth, against 47 K for guessing, and by 267 K (50%; +255 K) in 8 of decomposition, or 126 K (24%; +37 K) with graphite, against 86 K. Temperatures outside 50 to 650 °C count as those ends, and without graphite 9 of the 15 precursors didn't decompose below 650 °C. Most of the processes that grew the metal burn the ligands of Ru, Rh or Ir, and none confirms the model's growth from a chloride, or of a silicide or an aluminide.", "Against the tabulated enthalpies of 26 whole reactions of 12 precursors (halides, carbonyls and RuO₄), for each molecule of precursor, the mean absolute error was 1.57 eV (47% of the mean size) in rev-vdW-DF2, 1.59 (47%) in r²SCAN+rVV10, 1.94 (57%) in optB88-vdW and 1.76 (52%) in RPBE. Every one was too far uphill in every method, so the methods' spread doesn't show this error. VASP repeated three of them in all but RPBE, and was a further 0.05 to 0.36 eV uphill (2% to 13% of the error). In rev-vdW-DF2, 93 differences between them of over 0.3 eV (5.1 on average) were 15% off, and 95% had the right sign. So rev-vdW-DF2 missed our pass mark (0.5 eV and 15%). For 3 that burn two precursors' ligands, the mean absolute error was 5.53 eV (8.9% of the mean size) in rev-vdW-DF2, 4.46 (7.1%) in r²SCAN+rVV10, 5.67 (9.1%) in optB88-vdW and 4.88 (7.8%) in RPBE. So rev-vdW-DF2 missed our pass mark (the same).", "Against 15 barriers of small molecules on Ru, Rh, Ir and NiAl, derived from measurements (three are those of functionals that match molecular beams, one of them RPBE), the mean absolute error was 0.41 eV (46% of the mean size) in rev-vdW-DF2, 0.50 (55%) in r²SCAN+rVV10, 0.35 (39%) in optB88-vdW and 0.16 (18%) in RPBE. On average rev-vdW-DF2 put the 7 from the gas 0.56 eV (77%) too low, the 5 splittings on the surface 0.29 eV (31%) too low and the 3 recombinations 0.28 eV (22%) too high. In rev-vdW-DF2, 29 differences between them of over 0.2 eV (0.87 on average) were 58% off, and 86% had the right sign. So rev-vdW-DF2 missed our pass mark (0.2 eV and 25%, with differences under 50% off and 85% right in sign). RPBE met it. Trends between faces are barely tested. No measured case had a halogen, a precursor or a large ligand, or was on Mo or a silicide.", "Against 9 binding energies of H, O and small molecules on Ru, Rh and Ir, derived from measurements, the mean absolute error was 0.33 eV (29% of the mean size) in rev-vdW-DF2, 0.49 (43%) in r²SCAN+rVV10, 0.33 (29%) in optB88-vdW and 0.29 (25%) in RPBE. In rev-vdW-DF2, all of them were too strong. RPBE's error is mostly that of NH₃ and two alkanes, which it binds too weakly or not at all. So rev-vdW-DF2 missed our pass mark (0.2 eV and 25%, with differences under 50% off and 85% right in sign). Trends between faces are barely tested. No measured case had a halogen, a precursor or a large ligand, or was on Mo or a compound."], "this_network": {"fragments": 61, "steps": {"with a saddle": 91, "with an estimated top": 7, "dropped, since a fragment of theirs falls apart by itself": 1}, "layers": 12}, "how_steps_are_given": "All are for the bare face, and count from reactants that lie apart, so crowding changes them. A rate is the constant times each reactant's coverage, and a landing's is for one site at its dose's pressure. The lists of fastest steps rank only scissions, chosen transfers and desorption, and not additions or most other reverse steps, which may be faster.", "cycle": {"simulation": "rev-vdW-DF2's at 350 °C", "outcome": "self-limited growth, off the film's composition, with solid C favoured; the precursor by itself deposits more if its residues can form NbC", "its last cycle's balance for each Nb atom, to two figures, without traces but with side reactions, which an endless supply of gas can make huge": "1.8 Nb(CH3)3Cl2(g) + 1.1 SiCl4(g) → 0.02 Nb3Si2(s) + 0.15 Nb5Si3(s) + 0.17 NbSi2(s) + 0.14 NbCl5(g) + 0.62 NbCl4(g) + 0.22 SiCl2(g) + 0.46 C2H4(g) + 2.2 C2H2(g) + 2.6 H2(g) + 4.2 HCl(g)", "route": "One closed route along that cycle's net flows, for one unit of Nb5Si3. Others run beside it, so its net reaction needn't be the balance. On balance this route takes up no H2.", "net": {"reaction": "5 Nb(CH3)3Cl2(g) + 3 SiCl4(g) → Nb5Si3(s) + 15/2 C2H2(g) + 4 H2(g) + 22 HCl(g)", "electronic energy, and free energy at 200, 300 and 400 °C with each gas at 1 bar, in eV": {"rev-vdW-DF2": [30.95, 12.73, 9.53, 6.32], "r²SCAN+rVV10": [34.55, 16.33, 13.13, 9.92], "optB88-vdW": [32.65, 14.43, 11.23, 8.02], "RPBE": [29.58, 11.36, 8.16, 4.95]}, "by_other_methods": {"about": "Enthalpy at 298 K, partly from measurement. The gases and the solid's free atoms are in each method, in Gaussians, with rev-vdW-DF2's vibrations. It has no spin–orbit coupling, whose lowering of a heavy atom would put deposition further downhill. No rate or simulation uses it. Against the tabulated enthalpies of 12 reductions of gaseous halides and oxides by H₂, the mean absolute error was 0.46 eV (20% of the mean size) in ωB97M-V, 0.55 (23%) in ωB97M(2) and 0.35 (15%) in CCSD(T). So ωB97M-V missed our pass mark (0.5 eV and 15%). On the 26 reactions by which the slabs' methods were checked, the mean absolute error was 0.72 eV (21% of the mean size) in ωB97M-V, 0.85 (25%) in ωB97M(2) and 0.32 (9.4%) in CCSD(T). On the 3 that burn ligands, the mean absolute error was 1.68 eV (2.7% of the mean size) in ωB97M-V, 1.68 (2.7%) in ωB97M(2) and 0.32 (2.1%) in CCSD(T) (on the 1 that gave a value). No scored case had Rh or Ir.", "enthalpy_at_25_°C_eV": {"CCSD(T)": 24.43, "ωB97M-V": 24.65, "ωB97M(2)": 25.16}}}, "doses": [{"dose": "Nb(CH3)3Cl2", "sum": "15/7 NbSi2(s) + 5 Nb(CH3)3Cl2(g) → 10/7 Nb5Si3(s) + 15/2 C2H2(g) + 15 H2(g) + 10 Cl*", "steps": [{"step": "Nb(CH3)3Cl2(g) → Nb(CH3)3Cl2*", "times": "5", "rev-vdW-DF2": [-1.72, 0.0, 3.7, 3.7, 3.7], "r²SCAN+rVV10": [-1.68, 0.0, 3.7, 3.7, 3.7], "optB88-vdW": [-1.56, 0.0, 3.7, 3.7, 3.7], "RPBE": [0.41, 0.41, -9.9, -9.0, -8.2]}, {"step": "Nb(CH3)3Cl2* → Nb(CH3)2Cl2* + CH3*", "times": "5", "rev-vdW-DF2": [-1.55, 0.16, 11.4, 11.7, 11.9], "r²SCAN+rVV10": [-1.71, 0.17, 11.3, 11.7, 11.9], "optB88-vdW": [-1.53, 0.16, 11.4, 11.7, 11.9], "RPBE": [-1.63, 0.15, 11.6, 11.9, 12.1], "bonds_at_the_saddle": "Nb–C 3.10 Å", "log10_prefactor": 13.2}, {"step": "Nb(CH3)2Cl2* → Nb(CH3)Cl2* + CH3*", "times": "5", "note": "Its top isn't a converged saddle, but is held where a learned potential's was.", "rev-vdW-DF2": [-1.06, 0.02, 12.5, 12.6, 12.6], "r²SCAN+rVV10": [-1.36, 0.02, 12.5, 12.6, 12.6], "optB88-vdW": [-1.02, 0.01, 12.7, 12.7, 12.7], "RPBE": [-1.37, 0.01, 12.7, 12.7, 12.7], "log10_prefactor": 12.8}, {"step": "Nb(CH3)Cl2* → NbCl2* + CH3*", "times": "5", "rev-vdW-DF2": [-0.48, 0.7, 6.0, 7.3, 8.2], "r²SCAN+rVV10": [-0.35, 0.87, 4.2, 5.8, 6.9], "optB88-vdW": [-0.44, 0.72, 5.8, 7.1, 8.0], "RPBE": [-0.1, 0.56, 7.5, 8.5, 9.3], "bonds_at_the_saddle": "Nb–C 3.29 Å", "log10_prefactor": 13.4}, {"step": "NbCl2* → NbCl* + Cl*", "times": "5", "rev-vdW-DF2": [-0.12, 0.34, 9.9, 10.5, 11.0], "r²SCAN+rVV10": [-0.27, 0.25, 10.8, 11.3, 11.6], "optB88-vdW": [-0.09, 0.31, 10.2, 10.7, 11.1], "RPBE": [-0.66, 0.0, 13.0, 13.1, 13.1], "bonds_at_the_saddle": "Nb–Cl 3.38 Å", "log10_prefactor": 13.5}, {"step": "NbCl* → Nb* + Cl*", "times": "5", "rev-vdW-DF2": [0.78, 1.2, -0.6, 1.6, 3.2], "r²SCAN+rVV10": [0.58, 1.29, -1.5, 0.9, 2.6], "optB88-vdW": [0.82, 1.22, -0.8, 1.4, 3.0], "RPBE": [1.02, 1.38, -2.5, 0.1, 1.9], "bonds_at_the_saddle": "Nb–Cl 3.40 Å", "log10_prefactor": 12.2}, {"step": "CH3* → CH2* + H*", "times": "15", "rev-vdW-DF2": [0.09, 0.91, 4.4, 5.9, 6.9], "r²SCAN+rVV10": [0.06, 0.94, 4.1, 5.6, 6.7], "optB88-vdW": [0.11, 0.94, 4.1, 5.6, 6.7], "RPBE": [0.25, 0.93, 4.2, 5.7, 6.7], "bonds_at_the_saddle": "C–H 1.76 Å", "log10_prefactor": 13.9}, {"step": "CH2* → CH* + H*", "times": "15", "rev-vdW-DF2": [-0.16, 0.54, 8.4, 9.2, 9.8], "r²SCAN+rVV10": [-0.18, 0.64, 7.4, 8.4, 9.1], "optB88-vdW": [-0.17, 0.58, 8.0, 8.9, 9.5], "RPBE": [-0.1, 0.6, 7.8, 8.7, 9.4], "bonds_at_the_saddle": "C–H 1.62 Å", "log10_prefactor": 14.0}, {"step": "2 CH* → C2H2*", "times": "15/2", "rev-vdW-DF2": [0.37, 1.13, 1.4, 3.5, 5.0], "r²SCAN+rVV10": [0.37, 1.32, -0.6, 1.9, 3.6], "optB88-vdW": [0.4, 1.22, 0.5, 2.7, 4.3], "RPBE": [0.22, 1.16, 1.1, 3.3, 4.8], "bonds_at_the_saddle": "C–C 1.82 Å", "log10_prefactor": 13.4}, {"step": "C2H2* → C2H2(g)", "times": "15/2", "rev-vdW-DF2": [2.67, 2.67, -10.6, -5.8, -2.4], "r²SCAN+rVV10": [2.96, 2.96, -13.6, -8.3, -4.5], "optB88-vdW": [2.61, 2.61, -9.9, -5.2, -1.9], "RPBE": [2.07, 2.07, -4.2, -0.5, 2.1], "log10_prefactor": 17.8}, {"step": "2 H* → H2*", "times": "15", "note": "Its top is the highest of several saddles.", "rev-vdW-DF2": [0.68, 1.35, -0.7, 1.9, 3.7], "r²SCAN+rVV10": [0.78, 1.51, -2.5, 0.4, 2.5], "optB88-vdW": [0.68, 1.31, -0.3, 2.2, 4.0], "RPBE": [0.61, 1.27, 0.1, 2.6, 4.3], "bonds_at_the_saddle": "H–H 0.77 Å", "log10_prefactor": 13.7}, {"step": "H2* → H2(g)", "times": "15", "rev-vdW-DF2": [0.23, 0.23, 13.0, 13.1, 13.1], "r²SCAN+rVV10": [0.3, 0.3, 12.4, 12.8, 13.1], "optB88-vdW": [0.16, 0.16, 13.0, 13.1, 13.1], "RPBE": [0.02, 0.02, 13.0, 13.1, 13.1], "log10_prefactor": 15.1}, {"step": "Nb* → Nb(s)", "times": "5", "reaction_energy_eV": {"rev-vdW-DF2": -0.3, "r²SCAN+rVV10": 0.05, "optB88-vdW": -0.34, "RPBE": -0.16}}, {"step": "5/7 NbSi2(s) → 1/7 Nb5Si3(s) + Si*", "times": "10", "reaction_energy_eV": {"rev-vdW-DF2": 0.27, "r²SCAN+rVV10": 0.28, "optB88-vdW": 0.15, "RPBE": 0.23}}, {"step": "1/2 Nb(s) + Si* → 1/2 NbSi2(s)", "times": "10", "reaction_energy_eV": {"rev-vdW-DF2": -0.68, "r²SCAN+rVV10": -0.78, "optB88-vdW": -0.56, "RPBE": -0.66}}]}, {"dose": "SiCl4", "sum": "3 SiCl4(g) → 3 SiCl* + 9 Cl*", "steps": [{"step": "SiCl4(g) → SiCl4*", "times": "3", "rev-vdW-DF2": [-0.41, 0.0, 4.8, 4.8, 4.7], "r²SCAN+rVV10": [-0.41, 0.0, 4.8, 4.8, 4.7], "optB88-vdW": [-0.52, 0.0, 4.8, 4.8, 4.7], "RPBE": [0.22, 0.22, -0.9, -0.2, 0.3]}, {"step": "SiCl4* → SiCl3* + Cl*", "times": "3", "rev-vdW-DF2": [-1.19, 0.45, 7.6, 8.4, 9.0], "r²SCAN+rVV10": [-1.1, 0.53, 6.7, 7.7, 8.4], "optB88-vdW": [-1.06, 0.5, 7.1, 8.0, 8.6], "RPBE": [-0.57, 0.76, 4.3, 5.7, 6.6], "bonds_at_the_saddle": "Si–Cl 2.17 Å", "log10_prefactor": 12.4}, {"step": "SiCl3* → SiCl2* + Cl*", "times": "3", "rev-vdW-DF2": [-0.39, 0.12, 11.2, 11.4, 11.6], "r²SCAN+rVV10": [-0.5, 0.15, 10.9, 11.1, 11.3], "optB88-vdW": [-0.38, 0.15, 10.9, 11.1, 11.3], "RPBE": [-0.44, 0.2, 10.4, 10.8, 11.0], "bonds_at_the_saddle": "Cl–Si 2.42 Å", "log10_prefactor": 12.5}, {"step": "SiCl2* → SiCl* + Cl*", "times": "3", "rev-vdW-DF2": [-0.88, 0.21, 10.2, 10.6, 10.9], "r²SCAN+rVV10": [-0.96, 0.3, 9.2, 9.8, 10.2], "optB88-vdW": [-0.76, 0.31, 9.1, 9.7, 10.1], "RPBE": [-0.69, 0.27, 9.6, 10.1, 10.4], "bonds_at_the_saddle": "Si–Cl 2.34 Å", "log10_prefactor": 12.4}]}, {"dose": "H2", "sum": "3/7 Nb5Si3(s) + 11 H2(g) + 3 SiCl* + 19 Cl* → 15/7 NbSi2(s) + 22 HCl(g)", "steps": [{"step": "H2(g) → H2*", "times": "11", "rev-vdW-DF2": [-0.23, 0.0, 5.5, 5.3, 5.2], "r²SCAN+rVV10": [-0.3, 0.0, 5.8, 5.7, 5.7], "optB88-vdW": [-0.16, 0.0, 4.9, 4.8, 4.7], "RPBE": [-0.02, 0.0, 3.3, 3.5, 3.6]}, {"step": "SiCl* → Cl* + Si*", "times": "3", "rev-vdW-DF2": [-0.1, 0.69, 5.3, 6.6, 7.5], "r²SCAN+rVV10": [-0.1, 0.89, 3.1, 4.8, 5.9], "optB88-vdW": [-0.16, 0.71, 5.1, 6.4, 7.3], "RPBE": [0.0, 0.83, 3.8, 5.3, 6.4], "bonds_at_the_saddle": "Si–Cl 2.62 Å", "log10_prefactor": 12.6}, {"step": "H2* → 2 H*", "times": "11", "note": "Its top is the highest of several saddles.", "rev-vdW-DF2": [-0.68, 0.67, 6.6, 7.8, 8.7], "r²SCAN+rVV10": [-0.78, 0.73, 6.0, 7.3, 8.3], "optB88-vdW": [-0.68, 0.63, 7.0, 8.2, 9.1], "RPBE": [-0.61, 0.65, 6.8, 8.0, 8.9], "bonds_at_the_saddle": "H–H 0.77 Å", "log10_prefactor": 13.7}, {"step": "Cl* + H* → HCl*", "times": "22", "rev-vdW-DF2": [1.67, 1.72, -4.6, -1.4, 0.9], "r²SCAN+rVV10": [1.86, 1.88, -6.3, -2.8, -0.3], "optB88-vdW": [1.62, 1.7, -4.4, -1.2, 1.0], "RPBE": [1.36, 1.48, -2.0, 0.8, 2.7], "bonds_at_the_saddle": "Cl–H 1.36 Å", "log10_prefactor": 13.7}, {"step": "HCl* → HCl(g)", "times": "22", "rev-vdW-DF2": [0.23, 0.23, 11.8, 12.1, 12.3], "r²SCAN+rVV10": [0.23, 0.23, 11.9, 12.1, 12.3], "optB88-vdW": [0.27, 0.27, 11.4, 11.8, 12.0], "RPBE": [-0.02, 0.0, 13.0, 13.1, 13.1], "log10_prefactor": 14.1}, {"step": "1/7 Nb5Si3(s) + Si* → 5/7 NbSi2(s)", "times": "3", "reaction_energy_eV": {"rev-vdW-DF2": -0.27, "r²SCAN+rVV10": -0.28, "optB88-vdW": -0.15, "RPBE": -0.23}}]}]}, "competing_reactions": {"fastest_steps_of_each_reactant_and_ligand": {"Nb(CH3)3Cl2*": [{"step": "Nb(CH3)3Cl2* → Nb(CH3)2Cl2* + CH3*", "values": "as above"}, {"step": "Nb(CH3)3Cl2* → Nb(CH3)3Cl* + Cl*", "rev-vdW-DF2": [-0.61, 0.26, 10.9, 11.4, 11.7], "r²SCAN+rVV10": [-0.8, 0.27, 10.9, 11.3, 11.7], "optB88-vdW": [-0.46, 0.27, 10.9, 11.3, 11.7], "RPBE": [-0.93, 0.19, 11.7, 12.0, 12.3], "bonds_at_the_saddle": "Nb–Cl 3.38 Å", "log10_prefactor": 13.7}, {"step": "Nb(CH3)3Cl2* → Nb(CH2)(CH3)2Cl2* + H*", "rev-vdW-DF2": [-0.79, 0.49, 9.0, 9.7, 10.2], "r²SCAN+rVV10": [-0.95, 0.53, 8.6, 9.3, 9.9], "optB88-vdW": [-0.72, 0.5, 8.9, 9.6, 10.1], "RPBE": [-1.09, 0.51, 8.7, 9.5, 10.0], "bonds_at_the_saddle": "C–H 1.76 Å", "log10_prefactor": 14.0}, {"step": "Nb(CH3)3Cl2* → Nb(CH3)3Cl2(g)", "rev-vdW-DF2": [1.72, 1.72, 4.0, 7.0, 9.1], "r²SCAN+rVV10": [1.68, 1.68, 4.4, 7.4, 9.4], "optB88-vdW": [1.56, 1.56, 5.6, 8.4, 10.2], "RPBE": [-0.41, 0.0, 13.0, 13.1, 13.1], "log10_prefactor": 22.1}], "SiCl4*": [{"step": "SiCl4* → SiCl4(g)", "rev-vdW-DF2": [0.41, 0.41, 12.0, 12.5, 12.9], "r²SCAN+rVV10": [0.41, 0.41, 11.9, 12.5, 12.8], "optB88-vdW": [0.52, 0.52, 10.8, 11.6, 12.1], "RPBE": [-0.22, 0.0, 13.0, 13.1, 13.1], "log10_prefactor": 16.1}, {"step": "SiCl4* → SiCl3* + Cl*", "values": "as above"}], "H2*": [{"step": "H2* → H2(g)", "values": "as above"}, {"step": "H2* → 2 H*", "values": "as above"}, {"step": "H2* + Cl* → HCl* + H*", "rev-vdW-DF2": [0.99, 1.32, 0.0, 2.3, 4.0], "r²SCAN+rVV10": [1.07, 1.41, -1.0, 1.5, 3.3], "optB88-vdW": [0.94, 1.3, 0.3, 2.5, 4.1], "RPBE": [0.74, 1.21, 1.2, 3.3, 4.8], "bonds_at_the_saddle": "H–H 1.06 Å, H–Cl 1.52 Å", "log10_prefactor": 13.9}], "CH3*": [{"step": "CH3* → CH2* + H*", "values": "as above"}, {"step": "CH3* → CH3(g)", "rev-vdW-DF2": [2.55, 2.55, -9.3, -4.8, -1.7], "r²SCAN+rVV10": [2.52, 2.52, -8.9, -4.5, -1.4], "optB88-vdW": [2.48, 2.48, -8.6, -4.2, -1.1], "RPBE": [2.03, 2.03, -3.7, -0.2, 2.3], "log10_prefactor": 17.7}]}, "the_precursor_alone": {"gases_given_off_less_taken_up_per_nm2": {"H2(g)": 12, "Nb(CH3)3Cl2(g)": -3.5, "C2H2(g)": 2.4, "HCl(g)": 0.98, "SiCl2(g)": 0.75, "NbCl4(g)": 0.12, "C2H4(g)": 0.086}, "left_on_each_nm2": {"SiCl*": 2.7, "CHC*": 1.9, "Cl*": 1.2, "C2*": 0.81, "Si*": 0.59, "SiCH3*": 0.14}, "one_of_its_routes": "3/7 NbSi2(s) + Nb(CH3)3Cl2(g) → 2/7 Nb5Si3(s) + 3/2 C2H2(g) + 3 H2(g) + 2 Cl*", "steps": [{"step": "Nb(CH3)3Cl2(g) → Nb(CH3)3Cl2*", "values": "as above"}, {"step": "Nb(CH3)3Cl2* → Nb(CH3)2Cl2* + CH3*", "values": "as above"}, {"step": "Nb(CH3)2Cl2* → Nb(CH3)Cl2* + CH3*", "values": "as above"}, {"step": "Nb(CH3)Cl2* → Nb(CH3)Cl* + Cl*", "rev-vdW-DF2": [-0.02, 0.52, 7.6, 8.5, 9.2], "r²SCAN+rVV10": [0.04, 0.71, 5.6, 6.9, 7.8], "optB88-vdW": [0.04, 0.55, 7.3, 8.3, 9.0], "RPBE": [-0.12, 0.46, 8.2, 9.1, 9.7], "bonds_at_the_saddle": "Nb–Cl 3.41 Å", "log10_prefactor": 13.1}, {"step": "Nb(CH3)Cl* → NbCl* + CH3*", "rev-vdW-DF2": [-0.58, 0.57, 7.2, 8.3, 9.0], "r²SCAN+rVV10": [-0.67, 0.68, 6.0, 7.3, 8.2], "optB88-vdW": [-0.57, 0.53, 7.6, 8.6, 9.3], "RPBE": [-0.64, 0.5, 7.9, 8.9, 9.5], "bonds_at_the_saddle": "Nb–C 3.50 Å", "log10_prefactor": 13.3}, {"step": "NbCl* → Nb* + Cl*", "values": "as above"}, {"step": "CH3* → CH2* + H*", "times": "3", "values": "as above"}, {"step": "CH2* → CH* + H*", "times": "3", "values": "as above"}, {"step": "2 CH* → C2H2*", "times": "3/2", "values": "as above"}, {"step": "C2H2* → C2H2(g)", "times": "3/2", "values": "as above"}, {"step": "2 H* → H2*", "times": "3", "values": "as above"}, {"step": "H2* → H2(g)", "times": "3", "values": "as above"}, {"step": "Nb* → Nb(s)", "values": "as above"}, {"step": "5/7 NbSi2(s) → 1/7 Nb5Si3(s) + Si*", "times": "2", "values": "as above"}, {"step": "1/2 Nb(s) + Si* → 1/2 NbSi2(s)", "times": "2", "values": "as above"}]}, "by_thermodynamics": {"Nb(CH3)3Cl2": {"reaction": "5/6 NbSi2(s) + Nb(CH3)3Cl2(g) → 11/6 NbC(s) + 7/6 SiC(s) + 1/2 SiCl4(g) + 9/2 H2(g)", "electronic energy, and free energy at 200, 300 and 400 °C with each gas at 1 bar, in eV": {"rev-vdW-DF2": [-1.34, -3.97, -4.34, -4.73], "r²SCAN+rVV10": [-1.01, -3.64, -4.01, -4.39], "optB88-vdW": [-1.41, -4.04, -4.41, -4.79], "RPBE": [0.0, -2.62, -3.0, -3.38]}}, "SiCl4": "none", "H2": "none"}, "decomposition_in_the_gas": {"method": "Single points in Gaussian bases in our DFT code, on PBE0-D3(BJ) structures, for the single steps that a search with the learned potential OrbMol-v2 found likeliest. Saddles have transition-state theory's rates, and bonds that break without one a ceiling, from rejoining at every collision. Surfaces, chains and routes of several steps aren't counted, and can be far faster. Against 5 measured rates of silanes' and aluminium alkyls' eliminations at high pressure, the rates were off by a mean factor of 18.1 in ωB97M-V, 19.8 in PBE0-D3(BJ) and 86.0 in r²SCAN-D4. So ωB97M-V missed our pass mark (tenfold, with differences under 50% off and 85% right in sign). No transition metal's rate was checked, nor the slowing at low pressure. These rates aren't in the simulation.", "Nb(CH3)3Cl2": {"fastest_at_400_°C": "Nb(CH3)3Cl2 → Nb(CH3)2Cl2 + CH3", "doubts": ["The total lacks Nb(CH3)3Cl2 → Nb(CH3)Cl2 + C2H6, which has no rate but may be faster."], "log10 of a ceiling on the calculated channels' forward rate per second at 200, 300 and 400 °C": {"ωB97M-V": [-1.5, 2.0, 4.1], "PBE0-D3(BJ)": [-1.5, 2.0, 4.1], "r²SCAN-D4": [-1.4, 2.1, 4.1], "ωB97M(2)": [-2.2, 1.2, 3.6], "CCSD(T)": [-1.9, 1.4, 3.7]}}, "SiCl4": {"fastest_at_400_°C": "SiCl4 → SiCl3 + Cl", "log10 of a ceiling on the calculated channels' forward rate per second at 200, 300 and 400 °C": {"ωB97M-V": [-33.7, -25.2, -19.3], "PBE0-D3(BJ)": [-31.8, -23.6, -18.0], "r²SCAN-D4": [-31.6, -23.5, -17.9], "ωB97M(2)": [-33.3, -24.9, -19.1], "CCSD(T)": [-32.7, -24.4, -18.6]}}, "H2": {"fastest_at_400_°C": "H2 → 2 H", "log10 of a ceiling on the calculated channels' forward rate per second at 200, 300 and 400 °C": {"ωB97M-V": [-39.8, -31.6, -25.8], "PBE0-D3(BJ)": [-38.0, -30.1, -24.5], "r²SCAN-D4": [-39.4, -31.3, -25.6], "ωB97M(2)": [-39.8, -31.6, -25.8], "CCSD(T)": [-40.2, -31.9, -26.1]}}}}, "simulated_growth": {"about": "Simulated every 25 °C. Growth is the metal's atoms a nm² in the last cycle, and counts from 0.15. That deposit may then still be changing, by tenfold or more. What one reactant deposits otherwise is named at about that share, and etching is a net loss of the metal. Such rates assume an endless supply of gas. Self-limited growth needn't be saturated, since the cycle may clear the residues that stop a reactant by itself. A window is where growth is self-limited, the metal's share of the deposit is within 9 at.% of the film's, the precursor doesn't go on depositing with its residues, and no foreign solid is named. One is named only if it's favoured at the end of every dose (in unlimited growth, of the precursor's), among the elements and the incomplete set of compounds, nearly all binary, that were calculated. The face also has to hold over one atom a nm² of each of its foreign elements, even if only in whole ligands, so a solid may be favoured within a window too. Of several, the one that gains most for each of its atoms is named, though another may be more stable. All four functionals put every checked deposition from a halide, a carbonyl or RuO4 too far uphill, by about half of its enthalpy's mean size, so a lack of growth, or etching, may be false even where they agree.", "doubt": "Any metal from the precursor by itself grows at this compound face's rates, though it would soon cover the face, so such growth may be false. The precursor's carbon has no sink in the model's main runs, so any that stays shuts the face, and limits the growth by assumption. A lack of deposition by the precursor alone, or a window's upper end, is therefore no sign that it's stable. Near or below the simulated amounts of Si*, DFT's layers rebuild the face or react, so their saturation is unsure, and a real face may go on reacting.", "rev-vdW-DF2": {"Nb in a cycle": [0.0051, 0.0053, 0.034, 0.1, 0.33, 0.76, 0.91], "Si in a cycle": [0, -0.006, 0.021, 0.062, 0.21, 0.63, 0.74], "Nb from the precursor alone, with no sink for its carbon": [0, 0.017, 0.015, 0.03, 0, 0.0051, 0.0069], "the same if its residues can form solids": [0, 0.017, 0.025, 0.038, 0.15, 0.45, 1.3], "Nb from the precursor alone, if its residues can form solids, and its carbon graphite, with no barrier": [0, 0.017, 0, 0.019, 0.2, 1.1, 4.1], "still_changing_in_the_last_cycle": "175 °C", "where_the_film_loses_almost_only_Si,_which_can't_last": "50 °C", "C left in broken ligands by its first dose": [5.2, 6.1, 6.7, 6.9, 6.8, 6.3, 5.5], "at_250_°C_where_the_cycles_give_no_growth": {"left_on_each_nm2": {"SiCH3*": 2.0, "SiCl*": 1.9, "CHC*": 1.8, "Cl*": 1.7}, "most_limiting_step": "Cl* + H* → HCl*, in the dose and purge of H2. Its barrier on the bare face is 1.72 eV. Made ten times faster both ways, it raises the growth a few cycles later from 0.1 to 0.25, the most of 15 tried that pile up no residue."}}, "r²SCAN+rVV10": {"°C": [100, 150, 200, 250, 300, 350, 400], "Nb in a cycle": [0, 0, 0.013, 0.011, 0.095, 0.55, 1.0], "Si in a cycle": [0, 0, -0.013, 0.0065, 0.058, 0.34, 0.73], "Nb from the precursor alone, with no sink for its carbon": [0, 0.01, 0, 0.013, 0.018, 0, 0], "the same if its residues can form solids": [0, 0.01, 0, 0.026, 0.024, 0.073, 0.26], "Nb from the precursor alone, if its residues can form solids, and its carbon graphite, with no barrier": [0, 0.01, 0, 0.021, 0.0096, 0.13, 0.66], "where_the_film_loses_almost_only_Si,_which_can't_last": "50 °C", "C left in broken ligands by its first dose": [4.7, 5.1, 5.6, 6.7, 6.6, 6.5, 6.2], "at_300_°C_where_the_cycles_give_no_growth": {"left_on_each_nm2": {"Cl*": 2.4, "NbCl3*": 1.6, "SiCH3*": 1.4, "SiCl*": 1.1}, "most_limiting_step": "Cl* + H* → HCl*, in the dose and purge of H2. Its barrier on the bare face is 1.88 eV. Made ten times faster both ways, it raises the growth a few cycles later from 0.095 to 0.35, the most of 21 tried that pile up no residue."}}, "optB88-vdW": {"°C": [100, 150, 200, 250, 300, 350, 400], "Nb in a cycle": [0, 0.0061, 0.012, 0.012, 0.098, 0.11, -0.94], "Si in a cycle": [0, -0.015, 0.007, 0.0073, 0.061, 0.085, -1.9], "Nb from the precursor alone, with no sink for its carbon": [0, 0.019, 0.009, 0.02, 0, 0, 0], "the same if its residues can form solids": [0, 0.019, 0.023, 0.024, 0.083, 0.23, 0.66], "Nb from the precursor alone, if its residues can form solids, and its carbon graphite, with no barrier": [0, 0.019, 0.015, 0.022, 0.15, 0.73, 2.5], "where_the_film_loses_almost_only_Si,_which_can't_last": "50 and 125 °C", "C left in broken ligands by its first dose": [4.6, 5.6, 6.5, 7.0, 6.7, 6.1, 5.5], "at_350_°C_where_the_cycles_give_no_growth": {"left_on_each_nm2": {"CHC*": 2.0, "Si*": 1.7, "Cl*": 1.7, "SiCl*": 0.61}, "most_limiting_step": "Cl* + H* → HCl*, in the dose and purge of H2. Its barrier on the bare face is 1.70 eV. Made ten times faster both ways, it raises the growth a few cycles later from 0.11 to 0.56, the most of 34 tried that pile up no residue."}}, "RPBE": {"°C": [100, 150, 200, 250, 300, 350, 400], "Nb in a cycle": [0, 0, 0, 0, 0, 0, 0], "Si in a cycle": [0, 0, 0, 0, 0, 0, 0], "Nb from the precursor alone, with no sink for its carbon": [0, 0, 0, 0, 0, 0, 0], "Nb from the precursor alone, if its residues can form solids, and its carbon graphite, with no barrier": [0, 0, 0, 0, 0, 0, 0], "C left in broken ligands by its first dose": [0, 0, 0, 0, 0, 0, 0], "at_400_°C_where_the_cycles_give_no_growth": {"left_on_each_nm2": {"Si*": 2.0}, "most_limiting_step": "Nb(CH3)3Cl2* → Nb(CH3)3Cl* + Cl*, in the dose and purge of Nb(CH3)3Cl2. Its barrier on the bare face is 0.19 eV. Made ten times faster both ways, it raises the growth a few cycles later from 3.1e-08 to 1e-07, the most of 26 tried that pile up no residue."}}, "rev-vdW-DF2, if every adsorbate crowds every other": {"50 °C": "no growth of NbSi2", "75 to 100 °C": "no growth of NbSi2, with solid NbC favoured", "125 °C": "no growth of NbSi2, with solid C favoured", "150 to 175 °C": "no growth of NbSi2, with solid NbC favoured", "200 to 275 °C": "no growth of NbSi2", "300 to 550 °C": "no growth of NbSi2; the precursor by itself deposits more if its residues can form NbC", "575 to 600 °C": "unlimited growth, off the film's composition; the precursor by itself deposits more if its residues can form NbC", "625 to 650 °C": "self-limited growth, off the film's composition; the precursor by itself deposits more if its residues can form NbC"}, "rev-vdW-DF2, if a metal atom can join or leave the film with one halogen, as at a kink": {"50 °C": "no growth of NbSi2, with solid NbC favoured", "75 to 250 °C": "no growth of NbSi2, with solid C favoured", "275 to 300 °C": "self-limited growth, off the film's composition, with solid C favoured", "325 to 375 °C": "self-limited growth, off the film's composition, with solid C favoured; the precursor by itself deposits more if its residues can form NbC", "400 to 425 °C": "self-limited growth, off the film's composition, with solid NbC favoured; the precursor by itself deposits more if its residues can form NbC", "450 to 475 °C": "etching, with solid NbC favoured; the precursor by itself deposits more if its residues can form NbC", "500 °C": "etching, with solid NbC favoured; a dose converts or removes nearly all of the main solid within reach, so the amounts may depend on that assumed depth; the precursor by itself deposits more if its residues can form NbC", "525 to 625 °C": "etching, with solid C favoured; a dose converts or removes nearly all of the main solid within reach, so the amounts may depend on that assumed depth; the precursor by itself deposits more if its residues can form NbC", "650 °C": "etching; a dose converts or removes nearly all of the main solid within reach, so the amounts may depend on that assumed depth; the precursor by itself deposits more if its residues can form NbC"}}, "one_simulated_cycle": {"about": "Only the largest amounts are given.", "doses": [{"dose": "Nb(CH3)3Cl2", "gases_given_off_less_taken_up": {"H2(g)": 4.5, "Nb(CH3)3Cl2(g)": -1.3, "C2H2(g)": 1.1, "HCl(g)": 0.2, "NbCl4(g)": 0.11, "SiCl2(g)": 0.023, "NbCl5(g)": 0.023}, "left_after_its_purge": {"SiCl*": 2.8, "CHC*": 2.7, "Cl*": 0.95, "C2*": 0.27, "Si*": 0.25}, "change_in_solids": {"NbSi2(s)": -1.3, "Nb5Si3(s)": 0.5, "Nb3Si2(s)": -0.023}}, {"dose": "SiCl4", "gases_given_off_less_taken_up": {"SiCl4(g)": -0.83, "NbCl4(g)": 0.35, "C2H2(g)": 0.18, "SiCl2(g)": 0.14, "NbCl5(g)": 0.08, "HCl(g)": 0.073, "H2(g)": 0.044}, "left_after_its_purge": {"SiCl*": 3.7, "CHC*": 2.3, "Cl*": 1.2, "C2*": 0.53, "Si*": 0.19, "NbCl3*": 0.056}, "change_in_solids": {"Nb5Si3(s)": -0.12, "NbSi2(s)": 0.11}}, {"dose": "H2", "gases_given_off_less_taken_up": {"HCl(g)": 2.9, "H2(g)": -2.6, "C2H2(g)": 0.41, "C2H4(g)": 0.33, "CH4(g)": 0.025, "SiH2Cl2(g)": 0.021, "SiCl2(g)": 0.0057}, "left_after_its_purge": {"CHC*": 1.9, "Cl*": 1.5, "Si*": 1.4, "SiCl*": 0.5, "C2*": 0.15, "SiCH3*": 0.1}, "change_in_solids": {"NbSi2(s)": 1.3, "Nb5Si3(s)": -0.26}}]}, "simulated_window_up_to_400_°C": {"rev-vdW-DF2": "none", "r²SCAN+rVV10": "none", "optB88-vdW": "none", "RPBE": "none", "agreement": "No functional has one.", "rev-vdW-DF2, if every adsorbate crowds every other": "none", "rev-vdW-DF2, if a metal atom can join or leave the film with one halogen, as at a kink": "none", "self-limited growth, without the window's other conditions": {"rev-vdW-DF2": "275 to 400 °C", "r²SCAN+rVV10": "325 to 400 °C", "optB88-vdW": "none", "RPBE": "none"}}}